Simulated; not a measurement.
{"material": "amorphous SiO₂/largely crystalline HfO₂ with an oxide layer of 50% Gd and 50% La", "family": "dipole layers between amorphous silica and largely crystalline hafnia", "design": {"dopant": "La", "codopant": "Gd", "share": 50}, "added_cations_1e14_per_cm2": {"Gd": 3.63, "La": 3.63}, "method": "Learned potentials made this structure. NEP89 quenched the two films, and PET-MAD relaxed them, and then, with every mass set to 25 u, melted the middle of the stack at 5000 K, held it at 3200 K for 4.5 ps, cooled it to 1400 K in 9 ps and then to 100 K, and relaxed it. r²SCAN in VASP at 420 eV (PAW, Γ point, dipole correction) then relaxed it for up to 12 steps, towards 0.12 eV/Å. Atoms tagged 0 stayed where the potentials put them, and those tagged 2 moved as one body. A threshold shift is the vacuum step of a blank, which is the same stack with a layer of HfO₂, less this stack's. The learned potential is poor for open 4f shells, so it melted Y in place of Gd, and only the DFT relaxation tells the two apart. There Gd is trivalent, with its 4f electrons held in the core, so their levels are left out of the gap. Our DFT code has no PAW file of Eu, Gd or Yb with 4f in the core, so VASP calculated these cells. The undoped ones are our DFT code's.", "check_against_measurements": "This method missed its check: for six elements, differences between mean shifts were 0.32 V off, where 0.25 was allowed and predicting no change gives 0.44. That supports a large change's direction, and not its size. The other quantities are unchecked. Measured with Gd alone, in other stacks: about −0.35 V from a cap of unknown dose, though +0.11 V without the gate's silicon overlayer (Caraveo-Frescas et al., Applied Physics Letters, 2012).", "limits": "There is no silicon channel, gate metal or fixed charge, and the layer was put at the interface by hand. The potentials have no explicit long-range electrostatics. PET-MAD's energies favour large dipoles more than r²SCAN's do, so it probably exaggerates differences between layers. The slab's free faces can set its gap. The melt's height is fixed by an assumed volume for each oxide, which the added thickness mostly repeats.", "note": "This is one small glass. Its step scatters from glass to glass by 0.6 to 1.2 V, depending on the layer, so only the mean of many is a prediction. A state's shares are of its weight inside VASP's PAW spheres, and another division would give other shares.", "zero_of_the_shifts": "The blank only adds HfO₂ to HfO₂, which should shift nothing, yet its vacuum step lies 0.26 ± 0.05 V from that of the stack with no layer, for an unknown cause. So the zero of these shifts is unsure by about that much, and those from the blank were mostly more negative than the measured ones.", "threshold_shift_of_all_cells_V": {"mean": -0.617, "standard_error": 0.077, "cells": 128, "mean_from_the_stack_with_no_layer": -0.352}, "r2SCAN": {"vacuum_step_hafnia_less_silica_eV": -2.179, "slab_gap_eV": 3.323, "highest_filled_state_shares": {"O": 0.95, "Si": 0.01, "Hf": 0.0, "Gd": 0.01, "La": 0.03}, "lowest_empty_state_shares": {"O": 0.14, "Si": 0.0, "Hf": 0.86, "Gd": 0.0, "La": 0.0}, "threshold_shift_V": 1.213, "largest_force_left_eV_per_angstrom": 0.072, "dopants": {"Gd": {"effective_coordination_number": 4.97, "oxygen_bond_angstrom": 2.258, "share_of_its_oxygens_on_Si": 0.71, "share_of_its_oxygens_on_Hf": 0.35}, "La": {"effective_coordination_number": 5.4, "oxygen_bond_angstrom": 2.385, "share_of_its_oxygens_on_Si": 0.5, "share_of_its_oxygens_on_Hf": 0.58}}, "Si_O_Si_bridges": 38, "oxygens_on_one_Si": 20, "O_O_bonds": 0}, "HSE06_on_that_structure": {"slab_gap_eV": 4.561}, "structure_from_the_learned_potentials": {"cell_angstrom": [10.5, 10.5, 29.0], "elements": "O Si Si Si O O O Si O O O O O O O Si O O Si Si O O Si O O Si O O Si O Si O Si O Si O O O Si O O O O O Si Si O O O Si O O O O Si O O Si O O O O O Si O Si O Si Si Si O O O O Hf O O O Hf Hf O Hf O Hf Hf O O Hf O O O O Hf O O O O Hf Hf O O O Hf O O Hf O O O O Hf O Hf Hf O O Hf Hf Hf O O O O O O O O O Hf O O Hf Hf Hf Hf O O O O Hf O O O O O Gd O O Gd O Gd O O O La La Gd La La O O O O O", "tags": "00010101100101010011101101110001011110000001000010010101011110101100010112121211111222221212111212222222112122211212121121221211112122121122211111111111111111111111", "positions_angstrom": [[7.743, 0.365, 5.383], [9.655, 6.299, 8.002], [7.18, 1.645, 6.258], [8.422, 6.114, 10.744], [1.966, 5.513, 5.585], [2.773, 3.931, 9.515], [10.245, 7.582, 7.217], [2.456, 9.473, 10.171], [4.002, 9.627, 10.587], [6.762, 8.245, 5.189], [7.498, 1.3, 7.836], [9.656, 0.787, 10.103], [8.402, 5.485, 7.351], [4.861, 3.944, 13.882], [0.429, 5.288, 7.924], [5.44, 8.98, 14.805], [3.124, 0.401, 6.61], [3.268, 7.054, 7.348], [5.52, 3.264, 15.2], [1.86, 3.986, 10.848], [8.302, 4.517, 10.719], [9.973, 4.476, 5.632], [5.359, 6.199, 11.0], [4.459, 6.879, 12.101], [5.882, 6.712, 7.176], [9.583, 5.681, 13.383], [9.046, 9.579, 12.17], [7.292, 10.075, 9.968], [1.796, 0.036, 7.48], [5.55, 1.588, 6.059], [4.544, 6.226, 7.934], [1.741, 0.368, 10.712], [3.195, 3.532, 8.026], [9.163, 6.759, 9.459], [10.42, 3.096, 14.278], [2.904, 3.579, 12.085], [9.213, 2.058, 14.006], [1.057, 1.199, 8.374], [6.973, 10.341, 8.385], [4.412, 6.795, 5.049], [4.245, 4.676, 7.552], [9.366, 8.758, 5.198], [4.045, 2.17, 8.135], [6.907, 6.72, 10.932], [7.913, 9.271, 5.778], [8.308, 4.665, 5.954], [7.144, 5.593, 5.15], [2.264, 9.379, 8.525], [1.364, 5.427, 11.233], [2.872, 6.86, 5.77], [5.365, 10.351, 8.027], [4.721, 6.378, 9.517], [7.734, 9.245, 7.427], [1.73, 8.284, 10.93], [6.051, 6.814, 5.564], [0.751, 2.798, 10.612], [7.751, 3.126, 5.928], [8.569, 0.065, 11.022], [6.511, 7.912, 15.383], [1.336, 2.38, 14.446], [0.241, 6.34, 14.273], [1.903, 3.441, 7.014], [9.302, 6.55, 12.062], [0.908, 4.65, 6.491], [6.119, 4.41, 16.251], [4.477, 3.54, 12.314], [0.64, 10.018, 6.508], [0.274, 8.526, 6.017], [4.538, 0.976, 7.177], [0.696, 1.319, 9.955], [1.712, 7.989, 5.38], [7.633, 1.106, 11.888], [9.576, 6.666, 17.009], [2.075, 5.742, 22.129], [8.087, 2.429, 19.827], [10.048, 2.246, 21.923], [9.064, 4.182, 19.82], [2.076, 9.242, 22.132], [2.566, 2.114, 19.798], [2.487, 5.84, 19.827], [1.323, 0.464, 20.265], [7.914, 5.678, 20.075], [9.009, 7.3, 19.927], [3.541, 9.241, 23.53], [6.206, 0.498, 22.428], [7.321, 2.249, 22.13], [4.793, 5.747, 21.945], [6.206, 7.496, 22.428], [6.88, 2.537, 18.114], [4.836, 0.495, 23.902], [9.381, 9.372, 18.669], [7.651, 3.998, 23.946], [5.227, 7.426, 18.857], [6.474, 4.039, 20.227], [1.906, 3.986, 20.34], [7.318, 9.247, 22.133], [9.312, 1.925, 18.436], [3.541, 2.24, 23.53], [8.798, 2.246, 23.51], [10.09, 7.496, 23.877], [7.65, 0.499, 23.945], [10.046, 5.745, 21.922], [3.54, 5.741, 23.527], [4.793, 9.246, 21.946], [1.208, 7.489, 20.313], [7.868, 9.13, 19.903], [2.393, 7.49, 23.946], [6.135, 9.787, 13.567], [2.393, 3.991, 23.945], [4.836, 7.492, 23.903], [0.961, 0.491, 22.41], [3.977, 8.795, 18.036], [10.479, 7.61, 18.596], [0.961, 3.991, 22.408], [3.792, 0.382, 19.691], [2.393, 0.491, 23.951], [5.538, 4.12, 18.332], [8.798, 5.745, 23.51], [0.896, 5.785, 16.174], [1.752, 2.216, 17.971], [10.091, 3.993, 23.878], [6.519, 7.471, 20.412], [10.088, 0.496, 23.878], [4.836, 3.995, 23.904], [6.577, 8.972, 18.421], [4.794, 2.248, 21.947], [5.164, 2.122, 12.055], [3.713, 7.536, 20.204], [2.629, 9.271, 19.855], [7.147, 0.538, 20.204], [2.076, 2.24, 22.132], [3.016, 9.049, 16.251], [0.96, 7.492, 22.408], [8.797, 9.245, 23.51], [2.458, 2.505, 16.104], [7.32, 5.746, 22.131], [6.809, 5.945, 18.307], [1.268, 5.968, 18.264], [7.651, 7.496, 23.945], [6.206, 3.997, 22.428], [10.046, 9.246, 21.923], [2.212, 0.324, 16.099], [2.342, 4.464, 16.04], [4.234, 2.794, 18.87], [4.459, 2.423, 16.093], [7.59, 6.274, 16.065], [8.798, 0.41, 16.051], [5.028, 10.036, 15.993], [8.225, 0.069, 13.964], [1.824, 7.506, 15.965], [8.376, 2.466, 16.382], [3.935, 8.411, 14.512], [1.481, 9.004, 18.201], [8.166, 5.388, 14.146], [5.417, 0.531, 18.039], [7.594, 3.356, 12.424], [5.504, 0.067, 11.606], [2.25, 7.025, 12.592], [0.184, 0.374, 17.526], [10.085, 3.846, 15.738], [5.406, 4.566, 11.414], [6.765, 2.323, 14.805], [10.145, 4.154, 13.054], [4.161, 5.632, 18.585]]}, "structure_after_r2SCAN": {"cell_angstrom": [10.5, 10.5, 29.0], "elements": "O Si Si Si O O O Si O O O O O O O Si O O Si Si O O Si O O Si O O Si O Si O Si O Si O O O Si O O O O O Si Si O O O Si O O O O Si O O Si O O O O O Si O Si O Si Si Si O O O O Hf O O O Hf Hf O Hf O Hf Hf O O Hf O O O O Hf O O O O Hf Hf O O O Hf O O Hf O O O O Hf O Hf Hf O O Hf Hf Hf O O O O O O O O O Hf O O Hf Hf Hf Hf O O O O Hf O O O O O Gd O O Gd O Gd O O O La La Gd La La O O O O O", "tags": "00010101100101010011101101110001011110000001000010010101011110101100010112121211111222221212111212222222112122211212121121221211112122121122211111111111111111111111", "positions_angstrom": [[7.743, 0.365, 5.383], [9.655, 6.299, 8.002], [7.18, 1.645, 6.258], [8.349, 6.079, 10.724], [1.966, 5.513, 5.585], [2.732, 3.912, 9.51], [10.245, 7.582, 7.217], [2.377, 9.42, 10.166], [3.924, 9.432, 10.583], [6.762, 8.245, 5.189], [7.498, 1.3, 7.836], [9.668, 0.658, 10.134], [8.402, 5.485, 7.351], [4.732, 3.705, 13.833], [0.429, 5.288, 7.924], [5.085, 8.784, 14.688], [3.124, 0.401, 6.61], [3.268, 7.054, 7.348], [5.29, 2.947, 15.148], [1.772, 3.942, 10.813], [8.199, 4.48, 10.672], [9.973, 4.476, 5.632], [5.282, 6.182, 11.02], [4.348, 6.849, 12.105], [5.882, 6.712, 7.176], [9.456, 5.549, 13.365], [8.905, 9.466, 12.202], [7.283, 10.018, 9.949], [1.796, 0.036, 7.48], [5.55, 1.588, 6.059], [4.544, 6.226, 7.934], [1.769, 0.372, 10.7], [3.195, 3.532, 8.026], [9.122, 6.736, 9.46], [10.197, 2.97, 14.312], [2.794, 3.493, 12.05], [8.937, 2.0, 14.074], [1.057, 1.199, 8.374], [6.973, 10.341, 8.385], [4.412, 6.795, 5.049], [4.245, 4.676, 7.552], [9.366, 8.758, 5.198], [4.045, 2.17, 8.135], [6.839, 6.694, 10.967], [7.913, 9.271, 5.778], [8.308, 4.665, 5.954], [7.144, 5.593, 5.15], [2.264, 9.379, 8.525], [1.26, 5.366, 11.23], [2.872, 6.86, 5.77], [5.365, 10.351, 8.027], [4.702, 6.365, 9.518], [7.734, 9.245, 7.427], [1.545, 8.288, 10.905], [6.051, 6.814, 5.564], [0.664, 2.762, 10.574], [7.751, 3.126, 5.928], [8.539, -0.027, 11.032], [6.048, 7.605, 15.244], [1.086, 2.2, 14.508], [0.082, 6.2, 14.302], [1.903, 3.441, 7.014], [9.228, 6.452, 12.06], [0.908, 4.65, 6.491], [5.937, 4.071, 16.203], [4.369, 3.441, 12.23], [0.64, 10.018, 6.508], [0.274, 8.526, 6.017], [4.538, 0.976, 7.177], [0.674, 1.275, 9.949], [1.712, 7.989, 5.38], [7.59, 1.038, 11.857], [9.27, 6.507, 16.938], [1.597, 5.453, 22.082], [7.623, 2.138, 19.817], [9.57, 1.958, 21.876], [8.55, 3.903, 19.811], [1.598, 8.954, 22.085], [2.155, 1.845, 19.788], [2.066, 5.56, 19.817], [0.892, 0.188, 20.233], [7.397, 5.396, 20.027], [8.526, 6.992, 19.879], [3.063, 8.952, 23.483], [5.728, 0.21, 22.381], [6.843, 1.961, 22.084], [4.315, 5.459, 21.899], [5.728, 7.207, 22.381], [6.463, 2.251, 18.118], [4.358, 0.206, 23.856], [8.963, 9.105, 18.711], [7.174, 3.71, 23.9], [4.774, 7.137, 18.807], [5.968, 3.768, 20.19], [1.496, 3.709, 20.333], [6.84, 8.959, 22.086], [8.888, 1.651, 18.483], [3.063, 1.952, 23.483], [8.32, 1.958, 23.464], [9.612, 7.208, 23.83], [7.172, 0.21, 23.898], [9.569, 5.457, 21.876], [3.062, 5.453, 23.481], [4.315, 8.958, 21.9], [0.769, 7.209, 20.306], [7.424, 8.827, 19.871], [1.915, 7.202, 23.899], [5.859, 9.645, 13.541], [1.915, 3.703, 23.899], [4.359, 7.204, 23.856], [0.484, 0.203, 22.364], [3.582, 8.568, 18.03], [10.043, 7.346, 18.607], [0.483, 3.703, 22.361], [3.351, 0.109, 19.683], [1.915, 0.202, 23.904], [5.112, 3.819, 18.242], [8.32, 5.457, 23.463], [0.651, 5.566, 16.2], [1.314, 1.996, 18.0], [9.614, 3.704, 23.832], [6.033, 7.173, 20.378], [9.611, 0.207, 23.831], [4.359, 3.706, 23.857], [6.177, 8.647, 18.384], [4.316, 1.96, 21.9], [5.084, 2.056, 11.867], [3.273, 7.262, 20.155], [2.2, 8.991, 19.828], [6.672, 0.236, 20.181], [1.598, 1.951, 22.085], [2.713, 8.847, 16.202], [0.483, 7.204, 22.361], [8.319, 8.957, 23.464], [2.156, 2.286, 16.183], [6.842, 5.458, 22.084], [6.351, 5.657, 18.254], [0.851, 5.708, 18.279], [7.173, 7.207, 23.898], [5.728, 3.708, 22.382], [9.568, 8.957, 21.876], [1.91, 0.124, 16.204], [2.092, 4.236, 16.141], [3.788, 2.505, 18.784], [4.163, 2.222, 16.072], [7.265, 6.056, 15.978], [8.585, 0.251, 16.059], [4.705, 9.743, 15.978], [7.959, -0.027, 13.976], [1.715, 7.194, 16.016], [8.085, 2.322, 16.402], [3.534, 8.36, 14.362], [1.058, 8.697, 18.196], [8.002, 5.24, 14.07], [5.013, 0.254, 18.042], [7.452, 3.286, 12.324], [5.425, -0.048, 11.515], [2.095, 7.006, 12.553], [-0.171, 0.125, 17.611], [9.856, 3.738, 15.763], [5.302, 4.545, 11.43], [6.478, 1.924, 14.795], [10.025, 4.016, 13.061], [3.748, 5.324, 18.61]]}, "run_times": ["melt and quench of 2 cells with the learned potential PET-MAD, 64 runs (164 atoms): 2,233 to 5,214 s each on 4 vCPUs (AMD EPYC, Intel Xeon).", "r²SCAN relaxation in VASP, 128 runs (164 atoms): 1,324 to 6,794 s each on 16 vCPUs (AMD EPYC, Intel Xeon).", "HSE06 single point in VASP, 4 runs (164 atoms): 1,535 to 2,508 s each on 16 vCPUs (AMD EPYC)."]}